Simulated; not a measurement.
{"formula": "Pd4Al3Ge", "space_group": "R3", "property": "plasma frequency and Fermi velocity", "method": {"name": "r²SCAN", "program": "The DFT code and BoltzTraP2 26.3.1", "known_error": "In our tests on 28 metals, its plasma frequencies missed the measured ones by 13% in the median and were mostly too high, most of all in the magnets Fe and FeSn, at 1.7 and 2.6 times the measured."}, "notes": ["BoltzTraP2 interpolated the bands from 342 irreducible k-points. The sums over the Fermi surface are at 300 K, without spin–orbit coupling. The plasma frequency is Drude's, unscreened. All electrons are taken to have one mean free path λ, which isn't calculated. Correlations that make electrons heavier are left out."], "structure": {"cell": {"a": 6.923, "c": 8.427}, "sites": [["Pd", "3a", 0, 0, 0], ["Pd", "9b", 0.0302, 0.7673, 0.4711], ["Al", "9b", 0.1091, 0.401, 0.9031], ["Ge", "3a", 0, 0, 0.6979]], "relaxed_in": "r²SCAN", "starting_structure": "a calculated one from the Materials Project"}, "values": {"plasma_frequency_eV": 4.55, "rms_fermi_velocity_1e5_m_per_s": 7.74, "resistivity_times_mean_free_path_1e-16_ohm_m2": 19.1, "lowest_plasma_frequency_eV": 4.53, "highest_plasma_frequency_eV": 4.58, "resistivity_times_mean_free_path_along_best_axis_1e-16_ohm_m2": 19.0, "resistivity_times_mean_free_path_along_worst_axis_1e-16_ohm_m2": 19.2}, "ground_state": {"method": "r²SCAN", "program": "dft", "energy_above_hull_meV_per_atom": 24, "magnetic_order": "none"}, "notes_on_the_results": {"notes": ["The plasma frequency is 4.53 eV in the ab plane and 4.58 along c, with a root mean square of 4.55. On their own k-mesh, these sums have 0.19 states per eV and atom at the Fermi level.", "The resistivity times λ is 19.2 × 10⁻¹⁶ Ω m² in the ab plane and 19.0 along c, with a harmonic mean of 19.1."]}, "run_times": {"this_property": ["r²SCAN single point with band energies (8 atoms, 432 k-points, bands at 120 k-points): 23 s on 4 vCPUs (AMD EPYC).", "r²SCAN single point with band energies, 2 runs (8 atoms, 432 k-points): 14 s (bands at 342 k-points) and 19 s (bands at 320 k-points) on 16 vCPUs (AMD EPYC).", "BoltzTraP2, band interpolation and Boltzmann transport, 2 runs (8 atoms): 4 s (2 bands, 120 irreducible k-points) and 4 s (3 bands, 342 irreducible k-points) on 4 vCPUs (AMD EPYC).", "Together these used 11 vCPU-minutes."]}}